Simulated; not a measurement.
{"formula": "In(IO3)2(OH)·H2O", "space_group": "P-1", "property": "large polarons", "method": {"name": "r²SCAN+rVV10, by Fröhlich's model and Feynman's solution of it, from the band masses, the Born charges and the vibrations at Γ, with the response to a field in r²SCAN", "program": "dft", "known_error": "In our tests on six simple semiconductors and halides, the electrons' coupling lay within 20% of the value that follows from measurements in five (listed by Devreese, arXiv:cond-mat/0004497) and was half of it in CuCl (whose measured phonon we took from memory), and holes, edges of d or f bands and compounds of Pb, Bi or Po weren't tested."}, "notes": ["Spin–orbit coupling is left out. Where an edge is made of the levels of In or I, other than s levels, it can change that carrier's mass severalfold, and the other values change with the mass.", "Masses are in electron masses, at the polar phonons' energy from each band edge, and α is the Fröhlich coupling. The model leaves out short-range forces, which can trap a carrier whatever its α.", "Here k is in the reciprocal vectors of the cell that is given.", "The remaining notes are on the crystal's structure and ground state.", "The gap in r²SCAN+rVV10 is typically 20 to 30% too narrow, by our tests."], "structure": {"cell": {"a": 6.632, "b": 7.277, "c": 7.666, "alpha": 101.12, "beta": 92.41, "gamma": 105.11}, "sites": [["In", "1a", 0, 0, 0], ["In", "1b", 0, 0, 0.5], ["H", "2i", 0.0243, 0.2523, 0.2977], ["H", "2i", 0.1867, 0.5438, 0.4493], ["H", "2i", 0.2384, 0.517, 0.2555], ["I", "2i", 0.2812, 0.4415, 0.8358], ["I", "2i", 0.4831, 0.0229, 0.2629], ["O", "2i", 0.0431, 0.8911, 0.7302], ["O", "2i", 0.1215, 0.4906, 0.3284], ["O", "2i", 0.1207, 0.2952, 0.9725], ["O", "2i", 0.1949, 0.2877, 0.6155], ["O", "2i", 0.2917, 0.9362, 0.4164], ["O", "2i", 0.3028, 0.9594, 0.059], ["O", "2i", 0.4751, 0.6293, 0.1431], ["O", "2i", 0.4805, 0.7188, 0.6771]], "relaxed_in": "r²SCAN+rVV10", "starting_structure": "a measured one from the Crystallography Open Database"}, "values": {"electron_frohlich_coupling": 3.76, "electron_polaron_binding_meV": 178, "electron_polaron_mass_m_e": 3.3, "hole_frohlich_coupling": null, "hole_polaron_binding_meV": null, "hole_polaron_mass_m_e": null, "mean_longitudinal_polar_phonon_meV": 45}, "ground_state": {"method": "r²SCAN+rVV10", "program": "dft", "energy_above_hull_meV_per_atom": 6, "magnetic_order": "none"}, "notes_on_the_results": {"notes": ["ε∞ is 3.54 and ε₀ is 10.1, and 1/ε∞ − 1/ε₀, as a mean over directions, is 0.181. The longitudinal polar modes that screen most lie between 16 and 105 meV. One mean stands for them only roughly.", "Electrons, at a point near k = (0.23, −0.16, 0.51): the conductivity mass is 1.2, and α uses ⟨√m⟩² = 1.2. Summed over the polar modes, α is 3.76, and with a mean phonon of 45 meV the length √(ħ/2mω) is 8.3 Å. The polaron is bound by 178 meV, and its mass is 3.3. With the band's anisotropy, the coupling adds to the polaron's mass, to first order, as α = 4.59 would in a round band. By direction and band, the masses run from about 0.58 to 5.9 or more, so one mass stands for them only roughly. The band is no ellipsoid, and by a rough estimate its warping could change the polaron's mass by a tenth to a fifth. Another valley at the zone-boundary point k = (0.5, −0.5, 0), 0.11 eV further from the gap, is left out.", "Holes, at the zone-boundary point k = (0, 0.5, 0): the conductivity mass is 5.5, and α uses ⟨√m⟩² = 5.7. Summed over the polar modes, α is 8.14, and with a mean phonon of 45 meV the length √(ħ/2mω) is 3.9 Å. The polaron is bound by 444 meV, and its mass is 310. With the band's anisotropy, the coupling adds to the polaron's mass, to first order, as α = 10.75 would in a round band. By direction and band, the masses run from about 1.8 to 23 or more, so one mass stands for them only roughly. The polaron's binding and mass are unsure, since so strongly coupled a carrier may well trap itself and hop, which a large polaron's model doesn't describe. Many carriers would lie further from the edge than the band was followed, so the conductivity mass and the polaron's mass are rough. None of these numbers for the holes counts as a value, since in r²SCAN+rVV10 another valley at a point near k = (0.39, 0.1, −0.12), or a flat stretch of the band, lies within 0.05 eV of their edge, and the model leaves that out.", "Each band within 0.12 eV of an edge is calculated out to 0.4 Å⁻¹ from it, and interpolated smoothly between the calculated directions. The conductivity mass is from the carriers' mean squared speed in those bands, by Boltzmann's weights. Their kT is set to two fifths of the phonons' energy, so that a parabolic band's current would be carried at that energy.", "For the coupling and the range of masses, a band is taken as a parabola in each direction, which understates α and the polaron's mass where it flattens further out. Where it doesn't reach the phonons' energy, the parabola is fitted where it comes nearest to that, and is rough. In the coupling, a split-off band counts by its Boltzmann factor at 300 K, or is left out if it's over 0.04 eV away and flat in some direction. A polaron's mass is the conductivity mass times the factor that Feynman's whole solution gives for the ellipsoid that best fits its band."]}, "run_times": {"this_property": ["r²SCAN+rVV10 finite-difference Γ-point phonons with their ground state (28 atoms, 36 k-points): 6.4 min on 16 vCPUs (AMD EPYC).", "r²SCAN DFPT permittivity and Born charges with their ground state (28 atoms, 36 k-points, further k-points of its own for the field's response): 19 s on 16 vCPUs (AMD EPYC).", "r²SCAN+rVV10 single point with band energies, 7 runs (28 atoms, 36 k-points): from 8 s (bands at 29 k-points) to 52 s (bands at 392 k-points) on 16 vCPUs, summing to 2.4 min.", "Together these used 2.4 vCPU-hours."]}}